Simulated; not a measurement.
{"formula": "Mn3Al2Si3O12", "space_group": "Ia-3d", "property": "the elastic constants, and the bulk, shear and Young's moduli, in a hybrid", "method": {"name": "small strains in a hybrid, starting from the crystal as relaxed in r²SCANh", "program": "dft", "run_in": "r²SCANh", "as_run": ["The DFT code strained the relaxed crystal in r²SCANh. Its stresses aren't corrected for its coarse k-mesh, since we make no such correction for a magnetic insulator."], "in_general": "The crystal is strained slightly along each independent direction, in the hybrid that relaxed it and its own magnetic order. Each cell's atoms are relaxed on a coarse k-mesh, and r²SCAN's change of stress on a fine one corrects for that, except in a magnetic or correlated insulator, or where a strain nearly closes r²SCAN's gap. The moduli are Hill's means at 0 K. The DFT code relaxes the crystal and each strained cell's atoms, and gives the stresses. Our own scripts combine them and fit the constants."}, "notes": ["The DFT code strained the relaxed crystal in r²SCANh. Its stresses aren't corrected for its coarse k-mesh, since we make no such correction for a magnetic insulator."], "values": {"bulk_modulus_in_GPa": 183, "shear_modulus_in_GPa": 97, "Young's_modulus_in_GPa": 248}, "structure": {"cell": {"a": 11.583}, "sites": [["Mn", "24c", 0.125, 0, 0.25], ["Al", "16a", 0, 0, 0], ["Si", "24d", 0.375, 0, 0.25], ["O", "96h", 0.035, 0.0477, 0.6523]], "relaxed_in": "r²SCANh", "starting_structure": "a measured one from the Crystallography Open Database"}, "notes_on_the_results": {"notes": ["Elastic constants in GPa (atoms relaxed under strains of about 1%, averaged over magnetic domains): C₁₁ = 317, C₁₂ = 117, C₄₄ = 95.2.", "A polycrystal, by Hill's mean: bulk modulus 183 GPa, shear modulus 97.1 GPa, Young's modulus 248 GPa, Poisson's ratio 0.27."]}, "run_times": {"this_calculation": ["r²SCANh relaxation in a fixed cell for the elastic constants, 5 runs (80 atoms, 4 k-points, spin-polarised): from 17 min (3 steps) to 36 min (8 steps) on 32 vCPUs, summing to 2.3 h."]}}